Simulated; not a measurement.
{"formula": "C10H16Cl6", "space_group": "C2/c", "property": "electric field gradients and quadrupole couplings", "method": {"name": "r²SCAN+rVV10", "program": "dft", "known_error": "In our tests on 74 crystals, 83 quadrupole couplings of various elements lay typically 10% from the measured ones, and within 25% four times in five, though small ones can be far off."}, "notes": ["The gradients are for atoms at rest. Vzz is the tensor's principal value of largest size. A coupling is the size of eQVzz/h, for the isotope's tabulated quadrupole moment Q (Stone, IAEA, INDC(NDS)-0833, 2021). A site's number counts its element's sites in the structure's order.", "Our tests had no ²H. Where water or a CH₃, NH₃ or NH₄ group turns, a measured coupling is an average, and can be far smaller.", "The remaining notes are on the crystal's structure and ground state.", "In a crystal of molecules, the gap in r²SCAN+rVV10 was typically 35 to 45% narrower than by G₀W₀ in our tests."], "caution": "Some of these results are doubtful; see the notes after them.", "structure": {"cell": {"a": 10.676, "b": 4.984, "c": 26.63, "beta": 91.07}, "sites": [["C", "8f", -0.0025, 0.1923, 0.085], ["C", "8f", 0.0248, 0.0821, 0.3227], ["C", "8f", 0.0426, 0.0584, 0.2276], ["C", "8f", 0.064, 0.1413, 0.1348], ["C", "8f", 0.083, 0.2297, 0.0411], ["H", "8f", 0.0307, 0.267, 0.0063], ["H", "8f", 0.0654, 0.0259, 0.4243], ["H", "8f", 0.0795, 0.0993, 0.8305], ["H", "8f", 0.0912, 0.2484, 0.3191], ["H", "8f", 0.1062, 0.2283, 0.2328], ["H", "8f", 0.1233, 0.3139, 0.1443], ["H", "8f", 0.1262, -0.0304, 0.129], ["H", "8f", 0.142, 0.0527, 0.0371], ["Cl", "8f", 0.1063, 0.4819, 0.4108], ["Cl", "8f", 0.1455, 0.2325, 0.7289], ["Cl", "8f", 0.1875, 0.4906, 0.5495]], "relaxed_in": "r²SCAN+rVV10", "starting_structure": "a measured one from the Crystallography Open Database"}, "values": {"sites": {"C1": {"Vzz_1e21_V_per_m2": 4.75, "asymmetry": 0.21}, "C2": {"Vzz_1e21_V_per_m2": -0.91, "asymmetry": 0.96}, "C3": {"Vzz_1e21_V_per_m2": 4.69, "asymmetry": 0.22}, "C4": {"Vzz_1e21_V_per_m2": 0.94, "asymmetry": 0.89}, "C5": {"Vzz_1e21_V_per_m2": 4.57, "asymmetry": 0.27}, "H1": {"Vzz_1e21_V_per_m2": 2.71, "asymmetry": 0.05, "isotope": "2H", "quadrupole_coupling_size_MHz": 0.187, "highest_NQR_line_MHz": 0.143}, "H2": {"Vzz_1e21_V_per_m2": 2.62, "asymmetry": 0.02, "isotope": "2H", "quadrupole_coupling_size_MHz": 0.181, "highest_NQR_line_MHz": 0.137}, "H3": {"Vzz_1e21_V_per_m2": 2.7, "asymmetry": 0.03, "isotope": "2H", "quadrupole_coupling_size_MHz": 0.187, "highest_NQR_line_MHz": 0.142}, "H4": {"Vzz_1e21_V_per_m2": 2.65, "asymmetry": 0.04, "isotope": "2H", "quadrupole_coupling_size_MHz": 0.183, "highest_NQR_line_MHz": 0.139}, "H5": {"Vzz_1e21_V_per_m2": 2.61, "asymmetry": 0.01, "isotope": "2H", "quadrupole_coupling_size_MHz": 0.18, "highest_NQR_line_MHz": 0.136}, "H6": {"Vzz_1e21_V_per_m2": 2.68, "asymmetry": 0.04, "isotope": "2H", "quadrupole_coupling_size_MHz": 0.185, "highest_NQR_line_MHz": 0.141}, "H7": {"Vzz_1e21_V_per_m2": 2.66, "asymmetry": 0.04, "isotope": "2H", "quadrupole_coupling_size_MHz": 0.184, "highest_NQR_line_MHz": 0.14}, "H8": {"Vzz_1e21_V_per_m2": 2.67, "asymmetry": 0.04, "isotope": "2H", "quadrupole_coupling_size_MHz": 0.184, "highest_NQR_line_MHz": 0.14}, "Cl1": {"Vzz_1e21_V_per_m2": 33.4, "asymmetry": 0.01, "Vzz_axis": "towards a neighbouring C", "isotope": "35Cl", "quadrupole_coupling_size_MHz": 66.0, "highest_NQR_line_MHz": 33.0}, "Cl2": {"Vzz_1e21_V_per_m2": 33.4, "asymmetry": 0.01, "Vzz_axis": "towards a neighbouring C", "isotope": "35Cl", "quadrupole_coupling_size_MHz": 66.1, "highest_NQR_line_MHz": 33.0}, "Cl3": {"Vzz_1e21_V_per_m2": 34.8, "asymmetry": 0.02, "Vzz_axis": "towards a neighbouring C", "isotope": "35Cl", "quadrupole_coupling_size_MHz": 68.7, "highest_NQR_line_MHz": 34.4}}}, "ground_state": {"method": "r²SCAN+rVV10", "program": "dft", "energy_above_hull_meV_per_atom": 72, "magnetic_order": "none"}, "notes_on_the_results": {"notes": ["By Löwdin's projections, Cl1's p orbital along the axis of Vzz holds 1.32 electrons, and the two across it 1.96 each on average; Cl2's p orbital along the axis of Vzz holds 1.32 electrons, and the two across it 1.96 each on average; Cl3's p orbital along the axis of Vzz holds 1.29 electrons, and the two across it 1.96 each on average. These counts move charge from anions to cations, so they compare only between sites with like neighbours, and to about 0.03 electron. In our tests such counts followed large changes of a gradient, but not always those of about 10%.", "Where the asymmetry is near 1, Vzz's sign and axis say little."]}, "run_times": {"this_property": ["r²SCAN+rVV10 single point with electric field gradients (64 atoms, 60 k-points): 24 s on 16 vCPUs (Intel Xeon).", "r²SCAN+rVV10 single point (64 atoms, 60 k-points): 45 s on 16 vCPUs (Intel Xeon).", "Together these used 18 vCPU-minutes."]}}